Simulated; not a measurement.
{"formula": "V6GaP", "space_group": "Pm-3", "property": "Bader charges", "method": {"name": "r²SCAN, with Bader's analysis of the density", "program": "our DFT code", "known_error": "In our tests on over 100 crystals, our DFT code's and VASP's mean charges of an element differed by 0.01 e in the median, and by about 0.3 e at most, in perchlorates, where our DFT code's match a calculation with all the electrons."}, "notes": ["A Bader charge is not an oxidation state: in a salt it's usually smaller, and in an alloy it also counts how the atoms share the space.", "Our own script averages the atoms' charges, and gives any maximum of the density on a bond between two like atoms of a non-metal or metalloid to those atoms.", "Electrons between the atoms, as in an electride, count as an atom's unless the density has a maximum there."], "caution": "The crystal's structure or ground state is in some doubt; see the notes after the results.", "structure": {"cell": {"a": 4.679}, "sites": [["V", "6f", 0.2587, 0, 0.5], ["Ga", "1a", 0, 0, 0], ["P", "1b", 0.5, 0.5, 0.5]], "relaxed_in": "r²SCAN", "starting_structure": "a calculated one, made by putting other elements into a structure from the Materials Project or the Crystallography Open Database and relaxing it with the learned potential PET-OMat"}, "values": {"mean_charges_e": {"V": 0.47, "Ga": -1.18, "P": -1.65}, "mean_basin_volumes_Å3": {"V": 11.4, "Ga": 16.5, "P": 17.5}}, "ground_state": {"method": "r²SCAN", "program": "our DFT code", "energy_above_hull_meV_per_atom": 44, "magnetic_order": "ferromagnetic", "kind_of_order_is_decided_in_this_method": false}, "notes_on_the_results": {"notes": ["The remaining notes are on the crystal's structure and ground state.", "The magnetic order is undecided, since the lowest states are too close to rank with confidence. DFT often gives a metal weak moments that the real one lacks, so this one's may not be real."]}, "run_times": {"this_property": ["Our DFT code, r²SCAN single point with Bader charges (8 atoms, 864 k-points, spin-polarised): 48 s on 4 vCPUs (AMD EPYC)."]}}